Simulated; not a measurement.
{"formula": "K2HgZnBr6", "space_group": "R3", "property": "orbital make-up of the electronic states", "method": {"name": "r²SCAN+rVV10, with Löwdin's projections of the states", "program": "our DFT code", "known_error": "In our tests on 61 crystals, our DFT code and VASP agreed within 0.05 eV on a centre and 1 point on a share nine times in ten, but another choice of orbitals often changes a share by 10 to 60% of itself, and typically moves a centre by 0.1 eV, or by 0.3 for an early metal's d and 0.7 for a metal's p."}, "notes": ["Our DFT code projects the states on free atoms' orbitals, made orthogonal by Löwdin's method, and our own script averages over energy, so counts and shares are approximate.", "A shell's centre is the mean energy of the middle 80% of its filled states, over all its element's atoms, and its marks are the means around their 10% and 90% points. Its count includes its share of the bonds, so a formally empty shell has one too.", "In our tests against measurement (in arXiv:1505.05245 and arXiv:2007.11150), r²SCAN put the d states of Zn and Cd 1.6 to 3.2 eV too high.", "Energies are from the valence-band top, and states are counted down to −17 eV. A shell may have gaps between its marks, so its centre is a mean and needn't be a level. Weight in a distant band can pull a mark far out, and the centre too.", "The shares of the highest filled and the lowest empty state are means over any states that are degenerate with them. Those within 0.3 eV can differ, since a flatter band nearby can outweigh that state.", "These states are calculated without spin–orbit coupling, which would split Br 4p and Hg 5d.", "The remaining notes are on the crystal's structure and ground state.", "The gap of a halide in r²SCAN+rVV10 is typically 25 to 35% too narrow, by our tests.", "With spin–orbit coupling a gap in r²SCAN+rVV10 is usually too narrow, so it needn't be nearer the real one than the gap without."], "caution": "Some of these results are doubtful; see the notes after them.", "values": {"filled_shells": {"K 3p": {"electrons_per_atom": 6.0, "centre_eV": -11.87, "lower_mark_eV": -11.9, "upper_mark_eV": -11.8}, "Hg 5d": {"electrons_per_atom": 10.0, "centre_eV": -5.47, "lower_mark_eV": -5.7, "upper_mark_eV": -4.3}, "Zn 3d": {"electrons_per_atom": 10.0, "centre_eV": -5.54, "lower_mark_eV": -5.6, "upper_mark_eV": -5.1}, "Br 4p": {"electrons_per_atom": 5.6, "centre_eV": -1.11, "lower_mark_eV": -3.1, "upper_mark_eV": -0.2}}, "shares_within_0.3_eV_of_the_valence_band_top_percent": {"Br 4p": 95, "Hg 5d": 3, "the rest": 1}, "shares_within_0.3_eV_of_the_conduction_band_bottom_percent": {"Br 4p": 34, "Hg 5d": 1, "the rest": 65}, "shares_of_the_highest_filled_state_percent": {"Br 4p": 93, "Hg 5d": 6, "the rest": 1}, "shares_of_the_lowest_empty_state_percent": {"Br 4p": 31, "Hg 5d": 1, "the rest": 68}}, "structure": {"cell": {"a": 7.672, "c": 19.126}, "sites": [["K", "3a", 0, 0, 0], ["K", "3a", 0, 0, 0.492], ["Hg", "3a", 0, 0, 0.2224], ["Zn", "3a", 0, 0, 0.7228], ["Br", "9b", 0.0578, 0.7571, 0.8662], ["Br", "9b", 0.0838, 0.3327, 0.3648]], "relaxed_in": "r²SCAN+rVV10", "starting_structure": "a calculated one from the Alexandria database"}, "ground_state": {"method": "r²SCAN+rVV10", "program": "our DFT code", "energy_above_hull_meV_per_atom": 78, "magnetic_order": "none"}, "notes_on_the_results": {"notes": ["The highest energy at which K 3p holds most of the states is −11.81 eV, and the next band begins 6.10 eV above that.", "The rest of the states lies in shells that aren't named, such as most elements' outer s, or in no orbital, as between the atoms. At the conduction-band bottom it is so large that the named shells are a poor description. Most metals' empty p shells aren't projected on, so their neighbours' counts and shares take in part of that weight.", "The remaining notes are on the crystal's structure and ground state.", "The crystal's relaxation moved far from the starting structure."]}, "run_times": {"this_property": ["Our DFT code, r²SCAN+rVV10 single point with density of states (10 atoms, 4×4×4 k-mesh, 9×9×9 k-mesh for the density of states): 29 s on 16 vCPUs (Intel Xeon)."]}}